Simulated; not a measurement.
{"formula": "LiCdPO4", "space_group": "Pnma", "property": "spin–orbit splittings at the band edges", "method": {"name": "r²SCAN with spin–orbit coupling", "program": "dft", "known_error": "In our tests on 11 semiconductors with no atom heavier than tellurium, r²SCAN's split-off energies were typically 5% under the measured ones (in Carrier and Wei, arXiv:cond-mat/0403409), while its gaps are usually too narrow, and its spin splittings have had only one test against measurement (Sakano et al., arXiv:1205.3005)."}, "notes": ["The bands, and so the gap, were made self-consistent with spin–orbit coupling, with no atom moved.", "The crystal has an inversion, which with time reversal keeps every level twofold, so no band's spins are split.", "Coordinates of k are in the reciprocal axes of the conventional cell.", "The remaining notes are on the crystal's structure and ground state.", "The gap in r²SCAN is typically 20 to 30% too narrow, by our tests."], "structure": {"cell": {"a": 10.726, "b": 6.302, "c": 4.784}, "sites": [["Li", "4a", 0, 0, 0], ["Cd", "4c", 0.2174, 0.25, 0.4538], ["P", "4c", 0.413, 0.25, 0.8957], ["O", "4c", 0.0459, 0.25, 0.7285], ["O", "4c", 0.4099, 0.25, 0.2142], ["O", "8d", 0.1542, 0.5543, 0.2646]], "relaxed_in": "r²SCAN", "starting_structure": "a calculated one from the Materials Project"}, "values": {"r²SCAN_gap_without_the_coupling_eV": 4.07, "r²SCAN_gap_with_the_coupling_eV": 4.06, "valence_top_at": "zone-boundary point k = (0, 0.5, 0.5)", "conduction_bottom_at": "Γ", "valence_spin_splitting_meV": 0, "valence_spin_splitting_coefficient_α_eV_Å": 0, "conduction_spin_splitting_meV": 0, "conduction_spin_splitting_coefficient_α_eV_Å": 0}, "ground_state": {"method": "r²SCAN", "program": "dft", "energy_above_hull_meV_per_atom": 0, "magnetic_order": "none"}, "notes_on_the_results": {"notes": ["Without the coupling, neither edge is a threefold level that lies clear of the other bands, so no split-off energy is given."]}, "run_times": {"this_property": ["r²SCAN+SOC single point with band energies (28 atoms, 36 k-points, with a search for the band edges over many further k-points): 20 s on 16 vCPUs (AMD EPYC)."]}}